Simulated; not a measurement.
{"formula": "Mg2In", "space_group": "P-62m", "property": "surface energy and work function", "of": {"face": "(1 0 -1 0)", "termination": "Mg, with In at 0.26 Å, Mg at 0.55 Å and Mg2In at 2.66 Å beneath it as cut"}, "method": {"name": "r²SCAN on a slab", "program": "dft", "known_error": "In our r²SCAN tests, work functions were 0.2 eV too low on average and up to 0.7 (37 faces of 16 crystals), and five elements' mean surface energies within 21% of measurement; compounds' are untested."}, "notes": ["The surface stress is rough: in our test on one face of a metal, it went from 0.8 to 1.9 N/m with the mesh and the thickness.", "The cut breaks 21.2 Mg–In (2.95 to 3.14 Å) and 14.1 Mg–Mg (3.29 Å) bonds per nm², for the two new faces together.", "The slab is bare and stoichiometric. A learned potential (PET-OMat) chose its cut and starting positions, from which r²SCAN relaxed it. A reconstruction may have been missed, and no other thickness was tried."], "values": {"surface_energy_J_per_m2": 0.66, "work_function_eV": 3.93, "tensile_surface_stress_averaged_over_directions_N_per_m": 1.6, "outer_atoms_move_out_from_slab_middle_A": {"Mg": -0.03}}, "structure": {"cell": {"a": 8.31, "c": 3.406}, "sites": [["Mg", "3f", 0.3693, 0, 0], ["Mg", "3g", 0.7076, 0, 0.5], ["In", "1a", 0, 0, 0], ["In", "2d", "1/3", "2/3", 0.5]], "relaxed_in": "r²SCAN", "starting_structure": "a calculated one from the Materials Project", "slab": {"atoms": 18, "thickness_A": 14.4, "surface_cell": {"a": 3.41, "b": 8.31, "gamma": 90.0}}}, "ground_state": {"method": "r²SCAN", "program": "dft", "energy_above_hull_meV_per_atom": 0, "magnetic_order": "none"}, "run_times": {"this_property": ["The learned potential PET-OMat, first guess at the structure, which DFT may not use (9 atoms): 9 s on 4 vCPUs (AMD EPYC).", "The learned potential PET-OMat, screening and relaxations of candidate slabs, 4 runs (at most 112 atoms): from 21 s (1 face) to 98 s (9 faces) on 16 vCPUs, summing to 3.4 min.", "r²SCAN relaxation in a fixed cell, 4 runs (cell with vacuum, 4 steps): from 23 s (18 atoms, 55 k-points) to 33 s (36 atoms, 25 k-points) on 16 vCPUs (AMD EPYC), summing to 1.8 min.", "r²SCAN single point, 4 runs (cell with vacuum): from 27 s (18 atoms, 112 k-points) to 42 s (36 atoms, 49 k-points) on 16 vCPUs (AMD EPYC), summing to 2.3 min.", "r²SCAN single point, 3 runs (9 atoms): from 27 s (980 k-points) to 95 s (1,120 k-points) on 4 vCPUs (AMD EPYC), summing to 3.0 min.", "Together these used 2.2 vCPU-hours.", "These runs were for 4 cuts of its faces together."]}}